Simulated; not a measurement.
{"formula": "HfNbO4", "space_group": "P2_1/c", "property": "altermagnetism and spin splitting", "method": {"name": "r²SCAN", "program": "dft", "known_error": "Its classing of a given order agreed with a second analysis for all 137 antiferromagnets in our tests, so it is as sure as the calculated order and structure."}, "notes": ["These values belong to the calculated collinear order, which may well not be the real one, and another order would have others.", "The values leave out spin–orbit coupling.", "The remaining notes are on the crystal's structure and ground state.", "Without a U, r²SCAN can turn an insulating oxide or halide with moments into a metal.", "r²SCAN can give a metal moments that are too large, or that the real one lacks, and can choose the wrong order."], "values": {"is_altermagnet": false, "largest_spin_moment_within_a_sphere_μB": 0.46, "best_other_order_less_best_altermagnet_meV_per_magnetic_atom": -19}, "structure": {"cell": {"a": 5.768, "b": 4.784, "c": 5.791, "beta": 112.54}, "sites": [["Hf", "2a", 0, 0, 0], ["Nb", "2d", 0.5, 0, 0.5], ["O", "4e", 0.1505, 0.1946, 0.346], ["O", "4e", 0.3512, 0.7058, 0.6484]], "relaxed_in": "r²SCAN", "starting_structure": "a calculated one from the Alexandria database"}, "ground_state": {"method": "r²SCAN", "program": "dft", "energy_above_hull_meV_per_atom": 88, "magnetic_order": "antiferromagnetic"}, "notes_on_the_results": {"notes": ["In the calculated order, spins are parallel out to 4.78 Å, and opposed in all of the Nb–Nb pairs at 5.77 Å and in none at 5.79 Å. The real crystal's pattern can be another.", "It isn't an altermagnet, since a translation takes one spin's atoms to the other's, which makes the two spins' bands the same at every k-point. Of the orders that were searched, the best altermagnet lies 19 meV per Nb higher. That compares the best order of each sort on the structure and k-points of the search's rougher runs, and so leaves out what each gains by relaxing."]}}